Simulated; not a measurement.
{"formula": "C8HCsN4O2", "space_group": "P-1", "property": "spin–orbit splittings at the band edges", "method": {"name": "r²SCAN with spin–orbit coupling", "program": "dft", "known_error": "In our tests on 11 semiconductors with no atom heavier than tellurium, r²SCAN's split-off energies were typically 5% under the measured ones (in Carrier and Wei, arXiv:cond-mat/0403409), while its gaps are usually too narrow, and its spin splittings have had only one test against measurement (Sakano et al., arXiv:1205.3005)."}, "notes": ["The bands, and so the gap, were made self-consistent with spin–orbit coupling, with no atom moved.", "The crystal has an inversion, which with time reversal keeps every level twofold, so no band's spins are split.", "Coordinates of k are in the reciprocal axes of the conventional cell.", "The remaining notes are on the crystal's structure and ground state.", "The gap in r²SCAN+rVV10 is typically 20 to 30% too narrow, by our tests."], "structure": {"cell": {"a": 5.764, "b": 9.139, "c": 9.449, "alpha": 111.22, "beta": 89.49, "gamma": 101.67}, "sites": [["Cs", "2i", 0.1181, 0.2826, 0.0066], ["C", "2i", 0.2065, 0.3638, 0.456], ["C", "2i", 0.2571, 0.9294, 0.5864], ["C", "2i", 0.2934, 0.7377, 0.3568], ["C", "2i", 0.3514, 0.4683, 0.719], ["C", "2i", 0.3651, 0.3636, 0.5685], ["C", "2i", 0.4191, 0.0886, 0.2519], ["C", "2i", 0.4462, 0.8553, 0.6094], ["C", "2i", 0.4755, 0.7379, 0.4711], ["O", "2i", 0.1841, 0.0421, 0.678], ["O", "2i", 0.2603, 0.6544, 0.2225], ["N", "2i", 0.0792, 0.3618, 0.3606], ["N", "2i", 0.1712, 0.8529, 0.435], ["N", "2i", 0.3044, 0.0369, 0.1374], ["N", "2i", 0.3302, 0.5545, 0.8412], ["H", "2i", 0.041, 0.8867, 0.3871]], "relaxed_in": "r²SCAN+rVV10", "starting_structure": "a calculated one from the Materials Cloud three-dimensional crystals database, as copied in the data set Massive Atomic Diversity"}, "values": {"r²SCAN_gap_without_the_coupling_eV": 1.77, "r²SCAN_gap_with_the_coupling_eV": 1.77, "valence_top_at": "zone-boundary point k = (0, 0.5, −0.5)", "conduction_bottom_at": "Γ", "valence_spin_splitting_meV": 0, "valence_spin_splitting_coefficient_α_eV_Å": 0, "conduction_spin_splitting_meV": 0, "conduction_spin_splitting_coefficient_α_eV_Å": 0}, "ground_state": {"method": "r²SCAN+rVV10", "program": "dft", "energy_above_hull_meV_per_atom": 283, "magnetic_order": "none"}, "notes_on_the_results": {"notes": ["Without the coupling, neither edge is a threefold level that lies clear of the other bands, so no split-off energy is given."]}, "run_times": {"this_property": ["r²SCAN single point, 2 runs (32 atoms): 11 s (24 k-points) and 21 s (96 k-points) on 16 vCPUs (Intel Xeon).", "r²SCAN single point with band energies, 2 runs (32 atoms, 24 k-points): 21 s (bands at 44 k-points) and 35 s (bands at 117 k-points) on 16 vCPUs (Intel Xeon).", "r²SCAN+SOC single point with band energies (32 atoms, 24 k-points, with a search for the band edges over many further k-points): 32 s on 16 vCPUs (Intel Xeon).", "Together these used 32 vCPU-minutes."]}}